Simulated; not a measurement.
{"formula": "La2Rh5Cu5", "space_group": "Pmmm", "property": "orbital make-up of the electronic states", "method": {"name": "r²SCAN, with Löwdin's projections of the states", "program": "our DFT code", "known_error": "In our tests on 61 crystals, our DFT code and VASP agreed within 0.05 eV on a centre and 1 point on a share nine times in ten, but another choice of orbitals often changes a share by 10 to 60% of itself, and typically moves a centre by 0.1 eV, or by 0.3 for an early metal's d and 0.7 for a metal's p."}, "notes": ["Our DFT code projects the states on free atoms' orbitals, made orthogonal by Löwdin's method, and our own script averages over energy, so counts and shares are approximate.", "A shell's centre is the mean energy of the middle 80% of its filled states, over all its element's atoms, and its marks are the means around their 10% and 90% points. Its count includes its share of the bonds, so a formally empty shell has one too.", "Energies are from the Fermi level, and states are counted down to −12 eV, or −17 for La 5d. A shell may have gaps between its marks, so its centre is a mean and needn't be a level. Weight in a distant band can pull a mark far out, and the centre too.", "Densities of states are of both spins, and are converged to about 5%, except beside narrow peaks and in dips. Those at the Fermi level are averaged over about 0.1 eV, so beside a steep edge they take in its tail.", "The rest of the states lies in shells that aren't named, such as most elements' outer s, or in no orbital, as between the atoms. Most metals' empty p shells aren't projected on, so their neighbours' counts and shares take in part of that weight.", "The d shell of La is wide enough to take in part of the neighbours' states, so its weight in the filled states and at the Fermi level can be too high.", "The f shell of La is empty in the free atom, so its count is mixed in from other states, and its weight in the filled states and at the Fermi level depends much on the projection."], "structure": {"cell": {"a": 4.039, "b": 5.366, "c": 9.004}, "sites": [["La", "1a", 0, 0, 0], ["La", "1g", 0, 0.5, 0.5], ["Rh", "1d", 0.5, 0, 0.5], ["Rh", "4v", 0.5, 0.2523, 0.246], ["Cu", "1f", 0.5, 0.5, 0], ["Cu", "2q", 0, 0, 0.3326], ["Cu", "2r", 0, 0.5, 0.1635]], "relaxed_in": "r²SCAN", "starting_structure": "a calculated one from the Alexandria database"}, "values": {"filled_shells": {"La 5d": {"electrons_per_atom": 2.2, "centre_eV": -2.76, "lower_mark_eV": -5.0, "upper_mark_eV": -0.8}, "La 4f": {"electrons_per_atom": 0.2, "centre_eV": -1.79, "lower_mark_eV": -4.0, "upper_mark_eV": -0.4}, "Rh 4d": {"electrons_per_atom": 8.4, "centre_eV": -2.29, "lower_mark_eV": -4.4, "upper_mark_eV": -0.6}, "Cu 3d": {"electrons_per_atom": 9.7, "centre_eV": -2.99, "lower_mark_eV": -4.2, "upper_mark_eV": -1.6}}, "states_at_the_fermi_level_per_eV_per_atom": 0.62, "mean_states_per_eV_per_atom_in_ranges_from_the_fermi_level": {"−1.5 to 0 eV": 1.2, "−0.3 to 0 eV": 0.69, "0 to 0.3 eV": 0.61, "0 to 1.5 eV": 0.47}, "shares_at_the_fermi_level_percent": {"Rh 4d": 68, "Cu 3d": 15, "La 5d": 5, "La 4f": 1, "the rest": 12}, "states_at_the_fermi_level_per_eV_per_atom_of_its_element": {"La 5d": 0.17, "La 4f": 0.043, "Rh 4d": 1.0, "Cu 3d": 0.22}}, "ground_state": {"method": "r²SCAN", "program": "our DFT code", "energy_above_hull_meV_per_atom": 9, "magnetic_order": "none"}, "notes_on_the_results": {"notes": ["Within 1.5 eV of the Fermi level the density of states, per eV and atom and averaged over about 0.1 eV, is highest (1.65) at the lower end of that range. Within 1.5 eV of the Fermi level it is lowest (0.33) at +1.20 eV."]}, "run_times": {"this_property": ["Our DFT code, r²SCAN single point with density of states (12 atoms, 252 k-points, 1,536-point k-mesh for the density of states): 46 s on 16 vCPUs (AMD EPYC)."]}}